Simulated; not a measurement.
{"formula": "ScMgHfAg", "space_group": "P4mm", "property": "Bader charges", "method": {"name": "r²SCAN, with Bader's analysis of the density", "program": "our DFT code", "known_error": "In our tests on over 100 crystals, our DFT code's and VASP's mean charges of an element differed by 0.01 e in the median, and by about 0.3 e at most, in perchlorates, where our DFT code's match a calculation with all the electrons."}, "notes": ["A Bader charge is not an oxidation state: in a salt it's usually smaller, and in an alloy it also counts how the atoms share the space.", "Our own script averages the atoms' charges, and gives any maximum of the density on a bond between two like atoms of a non-metal or metalloid to those atoms.", "Electrons between the atoms, as in an electride, count as an atom's unless the density has a maximum there.", "The values leave out spin–orbit coupling."], "structure": {"cell": {"a": 3.136, "c": 8.474}, "sites": [["Sc", "1a", 0, 0, 0], ["Mg", "1a", 0, 0, 0.4632], ["Hf", "1b", 0.5, 0.5, 0.7408], ["Ag", "1b", 0.5, 0.5, 0.243]], "relaxed_in": "r²SCAN", "starting_structure": "a calculated one from the Alexandria database"}, "values": {"mean_charges_e": {"Sc": 1.28, "Mg": 1.36, "Hf": -1.24, "Ag": -1.4}, "mean_basin_volumes_Å3": {"Sc": 12.9, "Mg": 7.8, "Hf": 33.8, "Ag": 28.8}}, "ground_state": {"method": "r²SCAN", "program": "our DFT code", "energy_above_hull_meV_per_atom": 57, "magnetic_order": "none"}, "run_times": {"this_property": ["Our DFT code, r²SCAN single point with Bader charges (4 atoms, 2,560 k-points): 19 s on 4 vCPUs (AMD EPYC)."]}}